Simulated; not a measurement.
{"formula": "Ba5Al", "space_group": "P4/mmm", "property": "Bader charges", "method": {"name": "r²SCAN, with Bader's analysis of the density", "program": "our DFT code", "known_error": "In our tests on over 100 crystals, our DFT code's and VASP's mean charges of an element differed by 0.01 e in the median, and by about 0.3 e at most, in perchlorates, where our DFT code's match a calculation with all the electrons."}, "notes": ["Sites are numbered by element in the order of the structure's list, and are given only where an element's atoms differ by 0.05 e or more.", "A Bader charge is not an oxidation state: in a salt it's usually smaller, and in an alloy it also counts how the atoms share the space.", "Our own script averages the atoms' charges, and gives any maximum of the density on a bond between two like atoms of a non-metal or metalloid to those atoms.", "Electrons between the atoms, as in an electride, count as an atom's unless the density has a maximum there."], "caution": "The crystal's structure or ground state is in some doubt; see the notes after the results.", "values": {"mean_charges_e": {"Ba": 0.33, "Al": -1.59}, "charges_of_unlike_sites_e": {"Ba1": 0.02, "Ba2": 0.86, "Ba3": -0.06}, "mean_basin_volumes_Å3": {"Ba": 57.2, "Al": 51.6}, "electrons_outside_the_atoms_per_formula_unit": 0.04}, "structure": {"cell": {"a": 4.232, "c": 18.908}, "sites": [["Ba", "1a", 0, 0, 0], ["Ba", "2g", 0, 0, 0.3964], ["Ba", "2h", 0.5, 0.5, 0.195], ["Al", "1d", 0.5, 0.5, 0.5]], "relaxed_in": "r²SCAN", "starting_structure": "a calculated one from the Alexandria database"}, "ground_state": {"method": "r²SCAN", "program": "our DFT code", "energy_above_hull_meV_per_atom": 28, "magnetic_order": "antiferromagnetic"}, "notes_on_the_results": {"notes": ["The density has maxima away from the nuclei, whose 0.04 electrons per formula unit belong to no atom.", "The remaining notes are on the crystal's structure and ground state.", "DFT often gives a metal weak moments that the real one lacks, so this one's may not be real."]}, "run_times": {"this_property": ["Our DFT code, r²SCAN single point with Bader charges (12 atoms, 144 k-points, spin-polarised): 4.0 min on 16 vCPUs (AMD EPYC)."]}}